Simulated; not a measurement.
{"formula": "YAu2Si2", "space_group": "P4/nmm", "property": "Bader charges", "method": {"name": "r²SCAN, with Bader's analysis of the density", "program": "our DFT code", "known_error": "In our tests on over 100 crystals, our DFT code's and VASP's mean charges of an element differed by 0.01 e in the median, and by about 0.3 e at most, in perchlorates, where our DFT code's match a calculation with all the electrons."}, "notes": ["Sites are numbered by element in the order of the structure's list, and are given only where an element's atoms differ by 0.05 e or more.", "A Bader charge is not an oxidation state: in a salt it's usually smaller, and in an alloy it also counts how the atoms share the space.", "Our own script averages the atoms' charges, and gives any maximum of the density on a bond between two like atoms of a non-metal or metalloid to those atoms.", "Electrons between the atoms, as in an electride, count as an atom's unless the density has a maximum there.", "The values leave out spin–orbit coupling."], "structure": {"origin_choice": 2, "cell": {"a": 4.186, "c": 10.6}, "sites": [["Y", "2c", 0.25, 0.25, 0.24], ["Au", "2a", 0.75, 0.25, 0], ["Au", "2c", 0.25, 0.25, 0.636], ["Si", "2b", 0.75, 0.25, 0.5], ["Si", "2c", 0.25, 0.25, 0.8632]], "relaxed_in": "r²SCAN", "starting_structure": "a calculated one from the Alexandria database"}, "values": {"mean_charges_e": {"Y": 1.8, "Au": -1.29, "Si": 0.39}, "charges_of_unlike_sites_e": {"Au1": -0.99, "Au2": -1.59, "Si1": 0.45, "Si2": 0.34}, "mean_basin_volumes_Å3": {"Y": 15.8, "Au": 23.5, "Si": 15.0}}, "ground_state": {"method": "r²SCAN", "program": "our DFT code", "energy_above_hull_meV_per_atom": 59, "magnetic_order": "none"}, "notes_on_the_results": {"notes": ["The remaining notes are on the crystal's structure and ground state.", "Another structure of this formula, one from the Materials Project in space group I4/mmm, lies 52 meV per atom below the crystal."]}, "run_times": {"this_property": ["Our DFT code, r²SCAN single point with Bader charges (10 atoms, 486 k-points): 33 s on 4 vCPUs (Intel Xeon)."]}}